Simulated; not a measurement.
{"formula": "AcScTeO6", "space_group": "P312", "property": "Bader charges", "method": {"name": "r²SCAN, with Bader's analysis of the density", "program": "our DFT code", "known_error": "In our tests on over 100 crystals, our DFT code's and VASP's mean charges of an element differed by 0.01 e in the median, and by about 0.3 e at most, in perchlorates, where our DFT code's match a calculation with all the electrons."}, "notes": ["A Bader charge is not an oxidation state: in a salt it's usually smaller, and in an alloy it also counts how the atoms share the space.", "Our own script averages the atoms' charges, and gives any maximum of the density on a bond between two like atoms of a non-metal or metalloid to those atoms.", "The values leave out spin–orbit coupling.", "The remaining notes are on the crystal's structure and ground state.", "The gap in r²SCAN is typically 20 to 30% too narrow, by our tests."], "values": {"mean_charges_e": {"Sc": 2.11, "Ac": 2.43, "Te": 3.44, "O": -1.33}, "mean_basin_volumes_Å3": {"Sc": 8.4, "Ac": 22.9, "Te": 8.4, "O": 15.5}}, "structure": {"cell": {"a": 5.372, "c": 5.314}, "sites": [["Sc", "1a", 0, 0, 0], ["Ac", "1d", "1/3", "2/3", 0.5], ["Te", "1e", "2/3", "1/3", 0], ["O", "6l", 0.3576, 0.0529, 0.7934]], "relaxed_in": "r²SCAN", "starting_structure": "a calculated one from the Alexandria database"}, "ground_state": {"method": "r²SCAN", "program": "our DFT code", "energy_above_hull_meV_per_atom": 0, "magnetic_order": "none"}, "run_times": {"this_property": ["Our DFT code, r²SCAN single point with Bader charges (9 atoms, 7×7×7 k-mesh): 23 s on 4 vCPUs (Intel Xeon)."]}}